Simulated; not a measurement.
{"film": "hydrogenated amorphous silicon, with 10% H", "guest": "Ge", "method": "Plane-wave PAW DFT in our DFT code, at Γ, in fixed periodic cells with one added atom of the guest. Many starts were proposed by a learned potential, and r²SCAN found every structure here, with a cutoff of 330 eV, coarse grids and a held total spin. Energies are single points at those structures, with a free spin and the program's search for lower electronic states, in r²SCAN, r²SCAN+rVV10 and PBEsol at 570 eV, and in HSE06 and DD-PBE0 at 510 eV. (The cutoffs are smooth, and the program's warnings quote their upper ends, 10% higher.) Another method may prefer another site, spin or path than r²SCAN's. DD-PBE0 is PBE0 with 1/ε∞ of exact exchange, here 0.09. A full shell with a wide gap was tested for a magnetic state only in r²SCAN. There is no spin–orbit coupling, and no thermal or zero-point term. A cell's highest filled and lowest empty Kohn–Sham levels are given where they lie at the guest, shifted for its images, which can put them outside the gap.", "cells": "The film is modelled by 6 periodic cells, with no surface, which were chosen from 20 for a low energy, a wide gap and few dangling bonds. First learned NEP potentials quenched them from the melt at a median rate of about 20 K/ps and a chosen density, with springs against gas molecules, and the learned PET-MAD-S 1.6 annealed those. r²SCAN, in an earlier build of our DFT code, then aged each by keeping whichever of over 100 local disturbances lowered it, and r²SCAN+rVV10 relaxed it to zero stress. This record uses 3 of them.", "check_against_measurements": "We found no measured energy of solution or charge level to check these against. Ten ions' bonds in silica, two silicate glasses and As₂Se₃ were a mean of 3.7% from those in X-ray absorption, and mostly too long, which missed our mark of 3%. The measured ions have compensating charges nearby, which these lack, and six are in a glass of another composition.", "known_errors": "Cells scatter by a median 0.14 eV, and in 10 trials another seed's first search moved the stablest energy by a mean of 0.15 eV (each about 6% of a typical one), and at worst by 0.65 eV. In cells four times as large, 9 energies at charge +1 moved by a mean of 0.02 eV (about 1%), 16 at +2 by 0.10 eV (2%), and 10 at higher charges by 0.25 eV (5%), and at worst by 0.53 eV. About a tenth of charged sites have a potential that is centred away from the guest, and can be further off. VASP's r²SCAN, at the same structures, differed from 21 energies of solution by a mean of 0.04 eV (1.5%). A search twice as hard found a site over 0.1 eV lower for 16 of 81 charges, and ended that much higher for 3. Real films have rarer and deeper sites, and other defects, than a few small cells do, and their density may differ.", "film_alone": {"atoms_in_a_cell": {"H": 12, "Si": 108}, "density_g_per_cm3": 2.16, "r²SCAN_permittivity_at_Γ_as_a_median_of_three_cells": {"static": 11.52, "optical": 11.04}, "gap_at_Γ_eV": {"r²SCAN": 1.27, "r²SCAN+rVV10": 1.26, "PBEsol": 1.04, "HSE06": 1.65, "DD-PBE0": 1.51}}, "definitions": "An energy of solution is that of moving one atom from its own crystal (diamond-type Ge, relaxed in each semilocal method on a dense mesh), or from the vacuum, to the lowest site found in a cell. Any electrons go to or from the middle of that method's gap. A real contact sets another Fermi level, and each eV higher adds the charge × 1 eV, so a negative energy needn't mean that the metal dissolves. A charge is the whole cell's, and needn't be the guest's oxidation state. Its images are corrected by Kumagai and Oba's scheme. Charges from 0 to +4 were tried. A learned potential relaxed over 100 starts in a cell, in its voids and its bonds, and at each charge r²SCAN relaxed the lowest few and some others. The guest replaces no atom, so a slow reaction with the film could end lower. A charge has values only if r²SCAN leaves no loose electron, hole or spin in the film in at least half of the cells, though the film's own bonds may take up or give a pair of electrons. A level under 0 or over the gap lies in a band. Two of the film's atoms count as bonded up to 0.33 Å over their covalent radii's sum, unless both are Si, Ge, B or P and they share two or more N, O or C neighbours. A bond is listed as broken or made only if their distance also changes by over 0.5 Å, and a metal's contacts with metals, Si or Ge aren't listed.", "stablest_charge_at_mid-gap": {"r²SCAN": "0", "r²SCAN+rVV10": "0", "PBEsol": "0", "HSE06": "0", "DD-PBE0": "0"}, "its_mean_energy_of_solution_eV": {"from_its_crystal": {"r²SCAN+rVV10": -0.4, "PBEsol": -0.36}, "from_the_free_atom": {"r²SCAN+rVV10": -4.46, "PBEsol": -4.51, "HSE06": -4.01, "DD-PBE0": -3.93}}, "references'_moments_μB": {"the_free_atom": 2.0}, "mean_charge_levels_over_the_valence_edge_eV": {"r²SCAN": {"+2/0": 0.15}, "r²SCAN+rVV10": {"+2/0": 0.15}, "PBEsol": {"+2/0": 0.13}, "HSE06": {"+2/0": 0.33}, "DD-PBE0": {"+2/0": 0.32}}, "methods_agree_on": {"the_stablest_charge": true, "the_sign_from_its_crystal": true, "the_sign_from_the_free_atom": true}, "by_charge": {"0": {"mean_from_its_crystal_eV": {"r²SCAN+rVV10": -0.4, "PBEsol": -0.36}, "mean_from_the_free_atom_eV": {"r²SCAN+rVV10": -4.46, "PBEsol": -4.51, "HSE06": -4.01, "DD-PBE0": -3.93}, "r²SCAN_lowest_sites": {"cell 1": {"from_its_crystal_eV": -0.04, "film's_bonds_changed": {"broken": {"Si–Si": 3}, "made": {"Si–Si": 1}}, "neighbours_Å": "Si 2.35, Si 2.37, Si 2.39", "cell's_moment_μB": 0, "atoms_within_3.6_Å_of_the_guest_xyz": "Si -0.16 -2.34 -0.14; Si -0.15 1.30 -1.98; Si -0.80 0.42 2.21; Si 1.48 0.09 2.80; Si -0.20 3.20 -0.66; Si 3.19 0.39 1.15; Si 3.31 -1.29 -0.52"}, "cell 2": {"from_its_crystal_eV": 0.61, "film's_bonds_changed": {"broken": {"Si–H": 1, "Si–Si": 1}}, "neighbours_Å": "H 1.53, Si 2.32, Si 2.34, Si 2.36", "cell's_moment_μB": 0, "atoms_within_3.6_Å_of_the_guest_xyz": "H -0.92 -0.14 -1.21; Si 1.24 1.94 -0.25; Si -1.32 0.02 1.93; Si 1.80 -1.40 0.60; H -0.27 -1.95 -1.60; H -1.91 -2.13 0.02; H 0.42 3.12 -0.59; Si -2.27 2.14 1.68"}, "cell 3": {"film's_bonds_changed": {"broken": {"Si–H": 1, "Si–Si": 6}, "made": {"Si–H": 1, "Si–Si": 4}}, "neighbours_Å": "Si 2.32, Si 2.36, Si 2.42, Si 2.47", "cell's_moment_μB": 0, "atoms_within_3.6_Å_of_the_guest_xyz": "Si -0.07 -2.32 -0.13; Si 0.46 1.00 -2.09; Si -2.03 1.10 0.72; Si 1.46 -0.13 1.99; H -0.54 2.09 -1.91; H -1.02 -2.91 -1.12; Si -0.33 -0.98 3.25; Si 2.52 1.93 -1.53; Si -0.70 -2.90 2.01"}}}, "+2": {"mean_from_its_crystal_eV": {"r²SCAN+rVV10": 0.56, "PBEsol": 0.43}, "mean_from_the_free_atom_eV": {"r²SCAN+rVV10": -3.5, "PBEsol": -3.72, "HSE06": -3.02, "DD-PBE0": -3.06}, "r²SCAN_lowest_sites": {"cell 1": {"from_its_crystal_eV": 0.85, "charge_correction_in_that_eV": 0.41, "film's_bonds_changed": {"broken": {"Si–Si": 4}, "made": {"Si–H": 1, "Si–Si": 1}}, "neighbours_Å": "Si 2.42, Si 2.43, Si 2.52, Si 2.54, Si 2.76", "cell's_moment_μB": 0, "atoms_within_3.6_Å_of_the_guest_xyz": "Si 0.06 2.27 0.83; Si 0.46 -1.69 1.68; Si 1.51 -1.18 -1.62; Si -1.93 -0.23 -1.62; Si -2.14 -1.73 0.12; Si -0.23 -0.68 -3.14; Si -0.63 -3.44 0.62; Si 3.14 0.51 -1.61"}, "cell 2": {"from_its_crystal_eV": 1.25, "charge_correction_in_that_eV": 0.32, "film's_bonds_changed": {"broken": {"Si–Si": 1}, "made": {"Si–Si": 1}}, "neighbours_Å": "Si 2.46, Si 2.55, Si 2.58, Si 2.71", "cell's_moment_μB": 0, "atoms_within_3.6_Å_of_the_guest_xyz": "Si 1.89 0.88 1.31; Si 0.41 -2.37 -0.84; Si -0.70 -2.08 1.35; Si -2.26 -0.10 1.48; Si -1.74 2.15 2.09; Si -1.02 3.01 -1.48; Si 0.59 2.71 2.17; Si 2.95 1.85 -0.54; Si 2.80 -1.99 -0.86"}, "cell 3": {"charge_correction_in_that_eV": 0.25, "film's_bonds_changed": {"broken": {"Si–H": 1, "Si–Si": 6}, "made": {"Si–H": 1, "Si–Si": 4}}, "neighbours_Å": "Si 2.32, Si 2.37, Si 2.41, Si 2.47", "cell's_moment_μB": 0, "atoms_within_3.6_Å_of_the_guest_xyz": "Si -0.10 -2.32 -0.13; Si 0.45 0.99 -2.10; Si -2.04 1.09 0.71; Si 1.45 -0.14 1.99; H -0.58 2.06 -1.92; H -1.04 -2.91 -1.13; Si -0.35 -1.00 3.25; Si 2.50 1.96 -1.55"}}}}, "charges_with_no_value": {"+1": "In r²SCAN much of the spin lies in the film, away from the guest, in most or all of the cells.", "+3": "In r²SCAN a hole lies in the film, or in a new bond between its anions, in most or all of the cells.", "+4": "In r²SCAN a hole lies in the film, or in a new bond between its anions, in most or all of the cells."}, "doubts": ["Some of these results are doubtful; see the notes after them."], "notes_on_the_results": {"doubts": ["No lower charge than the stablest was tried.", "At charge +2 in cell 3, in r²SCAN, r²SCAN+rVV10, PBEsol, HSE06 and DD-PBE0, a hole lies in the film, or in a new bond between its anions.", "At charge +2 in cell 3, the program questions the state or energy in DD-PBE0 (gap_may_close)."]}, "run_times": ["the guest's starting places, by geometry alone, 3 runs: 19 to 36 s each on 4 vCPUs (Intel Xeon).", "relaxations with a learned potential, and not DFT, 30 runs (121 atoms): 3 to 21 s each on one shared H100.", "relaxations at each charge, in r²SCAN at the searches' cutoff, in our DFT code, 3 runs (121 atoms): 2,477 to 7,406 s each on 8 vCPUs (AMD EPYC, Intel Xeon).", "single points in r²SCAN, then r²SCAN+rVV10, then PBEsol, with the search for lower states, in our DFT code, 9 runs (120 to 121 atoms): 88 to 339 s each on 8 vCPUs (AMD EPYC, AMD EPYC 9755, Intel Xeon 6975P-C).", "single points in HSE06, then DD-PBE0, with the search for lower states, in our DFT code, 3 runs (120 atoms): 24 to 35 s each on one H200.", "single points in HSE06, then DD-PBE0, with the search for lower states, in our DFT code, 6 runs (121 atoms): 25 to 36 s each on one H100.", "relaxations of the film with the guest taken out, in r²SCAN at the searches' cutoff, in our DFT code, 3 runs (120 atoms): 669 to 1,048 s each on 4 vCPUs (AMD EPYC, AMD EPYC 9755).", "single points in r²SCAN, with the search for lower states, in our DFT code, 3 runs (120 atoms): 120 to 455 s each on 8 vCPUs (AMD EPYC 9755, Intel Xeon 6975P-C).", "relaxations at each charge, in r²SCAN at the searches' cutoff, in our DFT code (121 atoms): 558 s on 4 vCPUs (AMD EPYC 9755).", "the free atom in r²SCAN, in our DFT code (1 atoms): 193 s on 8 vCPUs (AMD EPYC).", "the free atom in r²SCAN+rVV10, in our DFT code (1 atoms): 156 s on 8 vCPUs (AMD EPYC).", "the free atom in PBEsol, in our DFT code (1 atoms): 48 s on 8 vCPUs (AMD EPYC).", "the free atom in HSE06, in our DFT code (1 atoms): 116 s on 8 vCPUs (AMD EPYC).", "the free atom in DD-PBE0, in our DFT code (1 atoms): 80 s on 8 vCPUs (AMD EPYC).", "the guest's own crystal, relaxed in r²SCAN, in our DFT code (2 atoms): 9 s on 8 vCPUs (AMD EPYC).", "the guest's own crystal, relaxed in r²SCAN+rVV10, in our DFT code (2 atoms): 16 s on 8 vCPUs (AMD EPYC).", "the guest's own crystal, relaxed in PBEsol, in our DFT code (2 atoms): 8 s on 8 vCPUs (AMD EPYC)."]}